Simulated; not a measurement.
{"formula": "Gd2CuZnAs2O2", "space_group": "P-4m2", "property": "Mössbauer parameters", "of": {"nucleus": "155Gd"}, "method": {"name": "r²SCAN", "program": "dft", "known_error": "In our tests its isomer shifts missed 17 measured ones by 0.02 mm/s on average, of a range of 0.7."}, "notes": ["The parameters are for atoms at rest. Velocities are for the γ ray of 86.5 keV. The coupling is eQVzz, for the ground level's tabulated quadrupole moment Q of +1270 mb (Stone, IAEA, INDC(NDS)-0833, 2021).", "The isomer shift is against a source in SmPd₃, from the density at the nucleus by a straight line that is fitted to the measured shifts of 17 sites. Thirteen of those sites are in closely related silicides, and none is in an oxide. In our tests on three metals, Vzz was 0.4 to 1.6 times the measured one.", "Spin–orbit coupling is left out, which can move the gradients at and beside Gd. In our tests it moved some heavy elements' by next to nothing, and Bi's in Bi₂Se₃ by over half.", "The gradients are those of the magnetic state, whose order, uneven filling of the orbitals or slight distortion can give a site a gradient or an asymmetry that the structure's symmetry forbids.", "The remaining notes are on the crystal's structure and ground state.", "r²SCAN can choose the wrong magnetic order in a metal."], "structure": {"cell": {"a": 3.895, "c": 9.033}, "sites": [["Gd", "2g", 0, 0.5, 0.3719], ["Cu", "1a", 0, 0, 0], ["Zn", "1b", 0.5, 0.5, 0], ["As", "2g", 0, 0.5, 0.8262], ["O", "1c", 0.5, 0.5, 0.5], ["O", "1d", 0, 0, 0.5]], "relaxed_in": "r²SCAN", "starting_structure": "a calculated one from the Open Quantum Materials Database"}, "values": {"sites": {"Gd": {"isomer_shift_mm_per_s": 0.51, "quadrupole_coupling_mm_per_s": 5.52, "Vzz_1e21_V_per_m2": 12.6, "asymmetry": 0.03, "Vzz_axis": "along c"}}}, "ground_state": {"method": "r²SCAN", "program": "dft", "energy_above_hull_meV_per_atom": 0, "magnetic_order": "antiferromagnetic"}, "notes_on_the_results": {"notes": ["No hyperfine field is given, since in our tests at Eu and Gd its contact part was 3 to 8 times the whole measured field."]}, "run_times": {"this_property": ["r²SCAN single point with electric field gradients, 2 runs (16 atoms, spin-polarised): 2.5 min (640 k-points) and 3.5 min (384 k-points) on 16 vCPUs."]}}